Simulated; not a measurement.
{"formula": "Hf3GeO8", "space_group": "I-42m", "property": "surface energy and band edges", "of": {"face": "(1 1 2)", "terminations": ["2 O, with O at 0.10 Å beneath it as cut", "O, with O at 0.41 Å and 2 O at 0.63 Å beneath it as cut"]}, "method": {"name": "r²SCAN on a slab, with HSE06 for the band edges that are marked so", "program": "dft", "known_error": "In our tests on ten faces, ionisation energies were on average 0.4 eV off in HSE06 and 0.8 in r²SCAN, and up to 1.1 and 1.7 too low (MgO), and seven faces' affinities 0.3 and 0.4 eV off on average, and up to 0.9 and 1.2; the surface energy is untested."}, "notes": ["The band edges are the crystal's own, and leave out the face's states in the gap, which either side may hold.", "The cut breaks 13.5 Hf–O (2.03 to 2.45 Å) and 2.3 Ge–O (1.77 Å) bonds per nm², for the two new faces together.", "The slab's two sides differ, so its energy and stress are their means, and any pair of numbers is in the order of the terminations.", "The slab is bare and stoichiometric. A learned potential (PET-OMat) chose its cut and starting positions, from which r²SCAN relaxed it, with its middle held. A reconstruction may have been missed.", "The values leave out spin–orbit coupling.", "The remaining notes are on the crystal's structure and ground state.", "The gap in r²SCAN is typically 20 to 30% too narrow, by our tests."], "structure": {"cell": {"a": 4.984, "c": 10.442}, "sites": [["Hf", "2a", 0, 0, 0], ["Hf", "4d", 0, 0.5, 0.25], ["Ge", "2b", 0, 0, 0.5], ["O", "8i", 0.1966, 0.1966, 0.1599], ["O", "8i", 0.2148, 0.2148, 0.4113]], "relaxed_in": "r²SCAN", "starting_structure": "a calculated one from the Materials Project", "slab": {"atoms": 144, "thickness_A": 17.5, "surface_cell": {"a": 7.05, "b": 12.6, "gamma": 90.0}}}, "values": {"mean_surface_energy_J_per_m2": 1.45, "ionisation_energy_eV": [7.84, 7.55], "electron_affinity_eV": [2.62, 2.33], "ionisation_energy_hse06_eV": [8.59, 8.26], "electron_affinity_hse06_eV": [2.21, 1.88], "filled_surface_states_above_valence_top_eV": 0.36, "empty_surface_states_below_conduction_bottom_eV": 0.6, "mean_tensile_surface_stress_averaged_over_directions_N_per_m": 4.2, "outer_atoms_move_out_from_slab_middle_A": [{"O": {"least": 0.0, "greatest": 0.13}}, {"O": 0.05}]}, "ground_state": {"method": "r²SCAN", "program": "dft", "energy_above_hull_meV_per_atom": 12, "magnetic_order": "none"}, "notes_on_the_results": {"notes": ["Relaxing forms new Ge–O bonds of 1.83 Å in place of severed ones, and doubles the face's cell."]}, "run_times": {"this_property": ["The learned potential PET-OMat, first guess at the structure, which DFT may not use (12 atoms): 10 s on 4 vCPUs (AMD EPYC).", "The learned potential PET-OMat, screening and relaxations of candidate slabs, 3 runs (at most 128 atoms): from 2.0 min (1 face) to 9.1 min (12 faces) on 16 vCPUs, summing to 13 min.", "r²SCAN single point, 8 runs: from 11 s (12 atoms, 5×5×5 k-mesh) to 2.5 min (96 atoms, 6 k-points, cell with vacuum) on 4 vCPUs, summing to 5.3 min.", "r²SCAN single point, 7 runs (cell with vacuum): from 6 s (24 atoms, 25 k-points) to 2.0 min (144 atoms, 6 k-points) on 16 vCPUs (AMD EPYC), summing to 6.0 min.", "r²SCAN relaxation in a fixed cell (24 atoms, 16 k-points, cell with vacuum, 5 steps): 24 s on 4 vCPUs (AMD EPYC 9R14).", "r²SCAN relaxation in a fixed cell, 4 runs (cell with vacuum): from 19 s (36 atoms, 16 k-points, 5 steps) to 3.9 min (144 atoms, 6 k-points, 8 steps) on 16 vCPUs (AMD EPYC), summing to 6.8 min.", "r²SCAN relaxation in a fixed cell (36 atoms, 12 k-points, cell with vacuum, 6 steps): 5 s on one H100 GPU.", "r²SCAN single point with band energies, 3 runs (cell with vacuum): from 28 s (36 atoms, 25 k-points, bands at 24 k-points) to 4.1 min (144 atoms, 6 k-points, bands at 14 k-points) on 16 vCPUs (AMD EPYC), summing to 6.3 min.", "r²SCAN single point with band energies (12 atoms, 75 k-points, bands at 1 k-point): 7 s on 4 vCPUs (AMD EPYC).", "HSE06 single point with band energies (12 atoms, 75 k-points, bands at 6 k-points): 19 s on 16 vCPUs (AMD EPYC).", "HSE06 single point, 3 runs (cell with vacuum): from 1.7 min (24 atoms, 9 k-points) to 80 min (96 atoms, 2 k-points) on 16 vCPUs (AMD EPYC), summing to 88 min.", "Together these used 33 vCPU-hours and 5 s of an H100.", "These runs were for 3 cuts of its faces together."]}}